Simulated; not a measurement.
{"series": "Capture at the (-1/-2) level of N_O in Hf₀.₅Zr₀.₅O₂ in hafnia's polar orthorhombic form, with Hf and Zr in alternate (001) planes, alone and with a neighbouring defect", "what_changes": "the neighbour", "about": "These values are gathered from the members' own records, and the series may have further members that aren't given here. A pair of members is compared in the methods that have both. The methods disagree on it if two put it in opposite orders, each by more than any stated margin, and it's otherwise too close to tell if one is within that margin. Signs are counted likewise. A percentage is null where the mean size is within the margin. Agreement between methods doesn't show that they're right.", "quantities": [{"quantity": "the level above the valence band, in eV", "methods_and_checks": ["DFT, in supercells of 120 to 224 sites, with the screened hybrid HSE06, r²SCAN with 1/ε∞ of exact exchange (DD-r²SCAN), the middle-range hybrid HISS and plain r²SCAN. Each has its own band edges and its own curves, along the line between the two charges' minima. A small v is a vacancy. HSE06's levels passed their lab check, missing 55 measured ones, mostly in Si, Ge and GaN, by 0.13 eV on average (10% of the gap), while HISS's and r²SCAN's failed it. HSE06's differences within a host missed by 0.14 eV, nearly their own mean size, its only three in oxides were about 0.4 eV too shallow, and no gate oxide or silicon nitride was checked."], "members": [{"member": "N_O–v_O", "note": "It lies on site 3 of O's 4 kinds (2 Hf and 2 Zr at a mean 2.19 Å in the crystal) and site 4 of O's 4 kinds (2 Hf and 2 Zr at a mean 2.19 Å in the crystal). Its own record has further notes.", "HSE06": 5.33, "DD-r²SCAN": 5.71, "HISS": 6.06, "r²SCAN": 4.46}, {"member": "N_O–N_O", "note": "It lies on site 3 of O's 4 kinds (2 Hf and 2 Zr at a mean 2.19 Å in the crystal) and site 4 of O's 4 kinds (2 Hf and 2 Zr at a mean 2.19 Å in the crystal). -1 is never the stable charge. Its own record has further notes.", "HSE06": 2.08, "DD-r²SCAN": 2.47, "HISS": 2.64, "r²SCAN": 1.42}, {"member": "Mg_Hf–N_O", "note": "It lies on site 2 of O's 4 kinds (2 Hf and 1 Zr at a mean 2.11 Å in the crystal). -2 is never the stable charge. Its own record has further notes.", "HSE06": 2.71, "DD-r²SCAN": 2.83, "HISS": 3.17, "r²SCAN": 1.71}, {"member": "N_O–Ti_Hf", "note": "It lies on site 4 of O's 4 kinds (2 Hf and 2 Zr at a mean 2.19 Å in the crystal). Its own record has further notes.", "HSE06": 4.17, "DD-r²SCAN": 4.46, "HISS": 4.41, "r²SCAN": 3.71}, {"member": "La_Hf–N_O", "note": "It lies on site 4 of O's 4 kinds (2 Hf and 2 Zr at a mean 2.19 Å in the crystal). -1 is never the stable charge. Its own record has further notes.", "HSE06": 2.19, "DD-r²SCAN": 2.66, "HISS": 2.9, "r²SCAN": 1.5}, {"member": "La_Zr–N_O", "note": "It lies on site 3 of O's 4 kinds (2 Hf and 2 Zr at a mean 2.19 Å in the crystal). -1 is never the stable charge. Its own record has further notes.", "HSE06": 2.19, "DD-r²SCAN": 2.65, "HISS": 2.89, "r²SCAN": 1.49}, {"member": "N_O–Ta_Hf", "note": "It lies on site 3 of O's 4 kinds (2 Hf and 2 Zr at a mean 2.19 Å in the crystal). Its own record has further notes.", "HSE06": 5.16, "DD-r²SCAN": 5.63, "HISS": 6.02, "r²SCAN": 4.34}, {"member": "N_O–W_Hf", "note": "It lies on site 3 of O's 4 kinds (2 Hf and 2 Zr at a mean 2.19 Å in the crystal). -2 is never the stable charge. Its own record has further notes.", "HSE06": 5.09, "DD-r²SCAN": 5.44, "HISS": 5.75, "r²SCAN": 4.35}], "agreement": {"margin": 0.03, "all methods": {"on_each_member's_sign": {"agree": 8, "disagree": 0}, "on_each_pair's_order": {"agree": 26, "disagree": 0, "too_close_to_tell": 2}}, "DD-r²SCAN against HSE06": {"on_each_member's_sign": {"agree": 8, "disagree": 0}, "on_each_pair's_order": {"agree": 27, "disagree": 0, "too_close_to_tell": 1}, "mean_difference": 0.366, "mean_absolute_difference_as_percent_of_the_mean_size": 10.1, "mean_absolute_difference_in_changes_between_members_as_percent_of_their_mean_size": 7.7}, "HISS against HSE06": {"on_each_member's_sign": {"agree": 8, "disagree": 0}, "on_each_pair's_order": {"agree": 27, "disagree": 0, "too_close_to_tell": 1}, "mean_difference": 0.615, "mean_absolute_difference_as_percent_of_the_mean_size": 17.0, "mean_absolute_difference_in_changes_between_members_as_percent_of_their_mean_size": 12.9}, "r²SCAN against HSE06": {"on_each_member's_sign": {"agree": 8, "disagree": 0}, "on_each_pair's_order": {"agree": 26, "disagree": 0, "too_close_to_tell": 2}, "mean_difference": -0.743, "mean_absolute_difference_as_percent_of_the_mean_size": 20.5, "mean_absolute_difference_in_changes_between_members_as_percent_of_their_mean_size": 11.0}}}, {"quantity": "the mean of the two charges' relaxation energies, in eV", "methods_and_checks": ["DFT, in supercells of 120 to 224 sites, with the screened hybrid HSE06, r²SCAN with 1/ε∞ of exact exchange (DD-r²SCAN), the middle-range hybrid HISS and plain r²SCAN. Each has its own band edges and its own curves, along the line between the two charges' minima. A small v is a vacancy. These missed their lab check: 20 in HSE06, mostly in GaN, were too large by 0.17 eV on average (53% of their mean), as an offset and not a factor, though changes within a host were good to 28%."], "members": [{"member": "N_O–v_O", "note": "It lies on site 3 of O's 4 kinds (2 Hf and 2 Zr at a mean 2.19 Å in the crystal) and site 4 of O's 4 kinds (2 Hf and 2 Zr at a mean 2.19 Å in the crystal). Its own record has further notes. HSE06's and r²SCAN's rest on an extended curve.", "HISS": 0.77, "r²SCAN": 0.62}, {"member": "N_O–N_O", "note": "It lies on site 3 of O's 4 kinds (2 Hf and 2 Zr at a mean 2.19 Å in the crystal) and site 4 of O's 4 kinds (2 Hf and 2 Zr at a mean 2.19 Å in the crystal). -1 is never the stable charge. Its own record has further notes.", "HSE06": 1.17, "DD-r²SCAN": 1.2, "HISS": 1.28, "r²SCAN": 1.04}, {"member": "Mg_Hf–N_O", "note": "It lies on site 2 of O's 4 kinds (2 Hf and 1 Zr at a mean 2.11 Å in the crystal). -2 is never the stable charge. Its own record has further notes. HSE06's, DD-r²SCAN's, HISS's and r²SCAN's rest on an extended curve.", "HSE06": 3.3, "DD-r²SCAN": 3.31, "HISS": 3.71, "r²SCAN": 2.81}, {"member": "N_O–Ti_Hf", "note": "It lies on site 4 of O's 4 kinds (2 Hf and 2 Zr at a mean 2.19 Å in the crystal). Its own record has further notes.", "DD-r²SCAN": 1.1, "HISS": 1.2, "r²SCAN": 0.86}, {"member": "La_Hf–N_O", "note": "It lies on site 4 of O's 4 kinds (2 Hf and 2 Zr at a mean 2.19 Å in the crystal). -1 is never the stable charge. Its own record has further notes.", "DD-r²SCAN": 1.11, "HISS": 1.17, "r²SCAN": 0.95}, {"member": "La_Zr–N_O", "note": "It lies on site 3 of O's 4 kinds (2 Hf and 2 Zr at a mean 2.19 Å in the crystal). -1 is never the stable charge. Its own record has further notes.", "HSE06": 1.07, "DD-r²SCAN": 1.11, "HISS": 1.17, "r²SCAN": 0.95}, {"member": "N_O–Ta_Hf", "note": "It lies on site 3 of O's 4 kinds (2 Hf and 2 Zr at a mean 2.19 Å in the crystal). Its own record has further notes. r²SCAN's rests on an extended curve.", "HSE06": 1.16, "DD-r²SCAN": 1.23, "HISS": 1.34, "r²SCAN": 0.94}, {"member": "N_O–W_Hf", "note": "It lies on site 3 of O's 4 kinds (2 Hf and 2 Zr at a mean 2.19 Å in the crystal). -2 is never the stable charge. Its own record has further notes. HSE06's, DD-r²SCAN's, HISS's and r²SCAN's rest on an extended curve.", "HSE06": 1.19, "DD-r²SCAN": 1.27, "HISS": 1.36, "r²SCAN": 1.04}]}, {"quantity": "the classical barrier to capturing an electron, in eV, where the level is in the gap and the curves give one under 2.5", "methods_and_checks": ["DFT, in supercells of 120 to 224 sites, with the screened hybrid HSE06, r²SCAN with 1/ε∞ of exact exchange (DD-r²SCAN), the middle-range hybrid HISS and plain r²SCAN. Each has its own band edges and its own curves, along the line between the two charges' minima. A small v is a vacancy. These missed their lab check: half of 16 in HSE06 were 0.12 to 2.3 eV where the measured activation energy is under 0.09, so a high one doesn't show that the real capture is slow."], "members": [{"member": "N_O–v_O", "note": "It lies on site 3 of O's 4 kinds (2 Hf and 2 Zr at a mean 2.19 Å in the crystal) and site 4 of O's 4 kinds (2 Hf and 2 Zr at a mean 2.19 Å in the crystal). Its own record has further notes. r²SCAN's rests on an extended curve.", "HSE06": 0.05, "DD-r²SCAN": 0.0, "HISS": 0.03}, {"member": "N_O–N_O", "note": "It lies on site 3 of O's 4 kinds (2 Hf and 2 Zr at a mean 2.19 Å in the crystal) and site 4 of O's 4 kinds (2 Hf and 2 Zr at a mean 2.19 Å in the crystal). -1 is never the stable charge. Its own record has further notes."}, {"member": "Mg_Hf–N_O", "note": "It lies on site 2 of O's 4 kinds (2 Hf and 1 Zr at a mean 2.11 Å in the crystal). -2 is never the stable charge. Its own record has further notes. HSE06's, DD-r²SCAN's, HISS's and r²SCAN's rest on an extended curve.", "DD-r²SCAN": 0.06}, {"member": "N_O–Ti_Hf", "note": "It lies on site 4 of O's 4 kinds (2 Hf and 2 Zr at a mean 2.19 Å in the crystal). Its own record has further notes.", "HSE06": 0.03, "r²SCAN": 0.0}, {"member": "La_Hf–N_O", "note": "It lies on site 4 of O's 4 kinds (2 Hf and 2 Zr at a mean 2.19 Å in the crystal). -1 is never the stable charge. Its own record has further notes."}, {"member": "La_Zr–N_O", "note": "It lies on site 3 of O's 4 kinds (2 Hf and 2 Zr at a mean 2.19 Å in the crystal). -1 is never the stable charge. Its own record has further notes."}, {"member": "N_O–Ta_Hf", "note": "It lies on site 3 of O's 4 kinds (2 Hf and 2 Zr at a mean 2.19 Å in the crystal). Its own record has further notes.", "DD-r²SCAN": 0.09}, {"member": "N_O–W_Hf", "note": "It lies on site 3 of O's 4 kinds (2 Hf and 2 Zr at a mean 2.19 Å in the crystal). -2 is never the stable charge. Its own record has further notes. DD-r²SCAN's, HISS's and r²SCAN's rest on an extended curve.", "DD-r²SCAN": 0.03, "HISS": 0.09}]}, {"quantity": "the classical barrier to capturing a hole, in eV, where the level is in the gap and the curves give one under 2.5", "methods_and_checks": ["DFT, in supercells of 120 to 224 sites, with the screened hybrid HSE06, r²SCAN with 1/ε∞ of exact exchange (DD-r²SCAN), the middle-range hybrid HISS and plain r²SCAN. Each has its own band edges and its own curves, along the line between the two charges' minima. A small v is a vacancy. These missed their lab check: half of 16 in HSE06 were 0.12 to 2.3 eV where the measured activation energy is under 0.09, so a high one doesn't show that the real capture is slow."], "members": [{"member": "N_O–v_O", "note": "It lies on site 3 of O's 4 kinds (2 Hf and 2 Zr at a mean 2.19 Å in the crystal) and site 4 of O's 4 kinds (2 Hf and 2 Zr at a mean 2.19 Å in the crystal). Its own record has further notes. HSE06's is over 2.5."}, {"member": "N_O–N_O", "note": "It lies on site 3 of O's 4 kinds (2 Hf and 2 Zr at a mean 2.19 Å in the crystal) and site 4 of O's 4 kinds (2 Hf and 2 Zr at a mean 2.19 Å in the crystal). -1 is never the stable charge. Its own record has further notes. HSE06's, DD-r²SCAN's and HISS's rest on an extended curve.", "r²SCAN": 0.08}, {"member": "Mg_Hf–N_O", "note": "It lies on site 2 of O's 4 kinds (2 Hf and 1 Zr at a mean 2.11 Å in the crystal). -2 is never the stable charge. Its own record has further notes.", "HSE06": 0.02, "DD-r²SCAN": 0.07, "r²SCAN": 0.04}, {"member": "N_O–Ti_Hf", "note": "It lies on site 4 of O's 4 kinds (2 Hf and 2 Zr at a mean 2.19 Å in the crystal). Its own record has further notes. HSE06's is over 2.5."}, {"member": "La_Hf–N_O", "note": "It lies on site 4 of O's 4 kinds (2 Hf and 2 Zr at a mean 2.19 Å in the crystal). -1 is never the stable charge. Its own record has further notes. HSE06's and DD-r²SCAN's rest on an extended curve."}, {"member": "La_Zr–N_O", "note": "It lies on site 3 of O's 4 kinds (2 Hf and 2 Zr at a mean 2.19 Å in the crystal). -1 is never the stable charge. Its own record has further notes. HSE06's, DD-r²SCAN's and r²SCAN's rest on an extended curve."}, {"member": "N_O–Ta_Hf", "note": "It lies on site 3 of O's 4 kinds (2 Hf and 2 Zr at a mean 2.19 Å in the crystal). Its own record has further notes. HSE06's is over 2.5."}, {"member": "N_O–W_Hf", "note": "It lies on site 3 of O's 4 kinds (2 Hf and 2 Zr at a mean 2.19 Å in the crystal). -2 is never the stable charge. Its own record has further notes. HSE06's is over 2.5."}]}]}